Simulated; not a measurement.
{"material": "amorphous SiO₂/largely crystalline HfO₂ with an oxide layer of 75% V and 25% Nb", "family": "dipole layers between amorphous silica and largely crystalline hafnia", "design": {"dopant": "V", "codopant": "Nb", "share": 25}, "added_cations_1e14_per_cm2": {"Nb": 1.81, "V": 5.44}, "method": "Learned potentials made this structure. NEP89 quenched the two films, and PET-MAD relaxed them, and then, with every mass set to 25 u, melted the middle of the stack at 5000 K, held it at 3200 K for 4.5 ps, cooled it to 1400 K in 9 ps and then to 100 K, and relaxed it. r²SCAN at 500 eV (PAW, Γ point, dipole correction) then relaxed it for up to 12 steps, towards 0.12 eV/Å. Atoms tagged 0 stayed where the potentials put them, and those tagged 2 moved as one body. The undoped stacks' and crystalline oxides' values were calculated beforehand in the DFT code, with the same PAW files. A threshold shift is the vacuum step of a blank, which is the same stack with a layer of HfO₂, less this stack's.", "check_against_measurements": "This method missed its check: for six elements, differences between mean shifts were 0.32 V off, where 0.25 was allowed and predicting no change gives 0.44. That supports a large change's direction, and not its size. The other quantities are unchecked. No measured shift was compared for Nb. No measured shift was compared for V.", "limits": "There is no silicon channel, gate metal or fixed charge, and the layer was put at the interface by hand. The potentials have no explicit long-range electrostatics. PET-MAD's energies favour large dipoles more than r²SCAN's do, so it probably exaggerates differences between layers. The slab's free faces can set its gap. The melt's height is fixed by an assumed volume for each oxide, which the added thickness mostly repeats.", "note": "This is one small glass. Its step scatters from glass to glass by 0.6 to 1.2 V, depending on the layer, so only the mean of many is a prediction. A state's shares are as the DFT code divides it among the atoms, and another division would give other shares.", "zero_of_the_shifts": "The blank only adds HfO₂ to HfO₂, which should shift nothing, yet its vacuum step lies 0.26 ± 0.05 V from that of the stack with no layer, for an unknown cause. So the zero of these shifts is unsure by about that much, and those from the blank were mostly more negative than the measured ones.", "threshold_shift_of_all_cells_V": {"mean": -0.271, "standard_error": 0.072, "cells": 125, "mean_from_the_stack_with_no_layer": -0.012}, "r2SCAN": {"vacuum_step_hafnia_less_silica_eV": -1.781, "slab_gap_eV": 2.171, "highest_filled_state_shares": {"Si": 0.0, "O": 0.95, "Hf": 0.04, "V": 0.0, "Nb": 0.0}, "lowest_empty_state_shares": {"Si": 0.0, "O": 0.25, "Hf": 0.02, "V": 0.72, "Nb": 0.0}, "threshold_shift_V": -0.136, "largest_force_left_eV_per_angstrom": 0.078, "dopants": {"Nb": {"effective_coordination_number": 3.79, "oxygen_bond_angstrom": 1.853, "share_of_its_oxygens_on_Si": 0.38, "share_of_its_oxygens_on_Hf": 0.38}, "V": {"effective_coordination_number": 3.74, "oxygen_bond_angstrom": 1.716, "share_of_its_oxygens_on_Si": 0.14, "share_of_its_oxygens_on_Hf": 0.43}}, "Si_O_Si_bridges": 45, "oxygens_on_one_Si": 6, "O_O_bonds": 0}, "structure_from_the_learned_potentials": {"cell_angstrom": [10.5, 10.5, 30.0], "elements": "Si Si O O Si O Si O O O O O Si O O O Si O O O O Si O O Si O O O O O Si O O O O O O Si O O Si O O O Si O O O O O O Si O Si O O O Si O Si Si O Si Si Si Si Si O Si O Si O O O O Hf O Hf O O Hf O O Hf Hf Hf O Hf Hf O Hf O O O O O O O O Hf Hf O O O Hf Hf O Hf O O O O O Hf O O Hf Hf O O O Hf O O O O O Hf O O O Hf Hf O O O O Hf Hf Hf O O O O O V O V O O O Nb O Nb O O O O O O O V O O O O O V V O O V", "tags": "1110110010101001010011110011100110001110111001110010000001111010000001102221222211111211211112222121222122122211211222111121112111222122112121211111111111111111111111111111", "positions_angstrom": [[8.301, 5.48, 12.788], [0.414, 4.477, 11.642], [9.768, 7.8, 9.941], [8.092, 8.083, 7.81], [0.196, 2.768, 9.195], [7.938, 6.139, 11.364], [3.524, 4.917, 7.835], [3.116, 3.634, 6.891], [4.066, 10.216, 10.75], [4.098, 6.416, 5.344], [7.056, 4.56, 13.302], [0.769, 2.7, 5.914], [0.341, 8.822, 10.67], [2.774, 8.664, 6.313], [2.64, 6.227, 7.476], [7.691, 1.502, 9.704], [5.498, 5.743, 5.976], [0.216, 4.162, 10.054], [1.29, 6.825, 5.388], [4.812, 10.078, 5.908], [3.772, 7.797, 9.594], [4.112, 6.332, 10.24], [9.557, 4.474, 12.545], [1.548, 9.363, 9.678], [6.309, 0.128, 6.102], [5.06, 5.32, 7.482], [4.613, 9.023, 19.211], [0.962, 5.961, 11.717], [3.448, 5.02, 9.473], [6.863, 2.955, 7.545], [2.055, 2.389, 6.87], [5.112, 1.854, 9.271], [1.349, 8.345, 11.881], [10.346, 6.828, 7.729], [1.585, 2.335, 8.429], [8.13, 5.674, 8.823], [1.363, 7.218, 17.181], [7.308, 2.216, 11.119], [3.322, 2.135, 11.187], [6.619, 6.899, 5.92], [9.93, 1.019, 11.832], [10.485, 1.717, 10.43], [3.498, 6.515, 11.741], [3.594, 10.123, 8.343], [2.75, 7.057, 6.082], [7.15, 3.781, 10.612], [5.704, 6.02, 10.163], [5.893, 1.604, 11.671], [6.418, 1.572, 5.342], [9.166, 7.465, 5.488], [9.912, 9.964, 11.358], [3.431, 10.082, 6.736], [10.021, 4.987, 5.977], [7.791, 7.989, 6.202], [2.642, 0.963, 6.372], [6.151, 4.342, 5.368], [6.517, 0.387, 7.687], [2.043, 6.963, 12.339], [8.574, 6.796, 13.707], [3.196, 9.323, 9.669], [2.914, 2.803, 12.593], [9.66, 3.036, 7.898], [7.183, 5.357, 10.173], [9.029, 7.041, 8.649], [10.364, 6.546, 6.118], [6.956, 3.012, 5.912], [6.589, 1.735, 8.572], [8.534, 3.008, 5.515], [9.867, 3.431, 6.323], [8.487, 1.758, 12.108], [4.59, 1.271, 10.711], [7.341, 9.453, 5.649], [5.96, 7.368, 24.651], [8.352, 9.117, 22.644], [3.152, 0.367, 24.599], [5.658, 3.741, 19.279], [5.631, 2.118, 22.84], [9.769, 0.364, 23.13], [5.959, 0.368, 24.652], [3.103, 9.118, 22.642], [0.353, 7.555, 18.892], [1.789, 2.302, 18.619], [0.135, 1.11, 13.317], [2.935, 2.067, 20.544], [0.455, 3.759, 19.425], [7.104, 9.117, 24.229], [4.172, 7.421, 21.018], [8.254, 2.08, 20.518], [4.518, 7.368, 23.125], [10.055, 5.57, 19.208], [2.957, 3.529, 17.239], [7.359, 5.144, 18.649], [4.746, 5.784, 19.396], [5.631, 5.617, 22.839], [3.102, 2.119, 22.642], [0.71, 0.364, 24.655], [3.102, 5.621, 22.643], [10.128, 5.812, 15.476], [8.4, 3.868, 24.604], [8.394, 5.535, 20.495], [1.856, 5.615, 24.23], [5.96, 3.869, 24.653], [0.38, 9.116, 22.842], [4.354, 2.023, 19.09], [7.105, 5.617, 24.23], [1.855, 2.115, 24.23], [10.234, 8.358, 15.117], [7.104, 2.116, 24.23], [0.71, 3.866, 24.658], [3.151, 3.867, 24.598], [6.893, 7.383, 20.325], [7.282, 9.588, 18.64], [8.352, 2.118, 22.645], [2.897, 9.132, 20.457], [1.747, 7.218, 20.356], [3.152, 7.368, 24.601], [9.768, 7.365, 23.13], [4.519, 3.868, 23.126], [1.73, 0.451, 20.464], [1.738, 3.789, 20.939], [9.558, 3.839, 20.996], [2.974, 5.547, 20.504], [0.38, 5.615, 22.843], [5.779, 0.365, 17.028], [4.241, 0.336, 20.966], [3.278, 1.689, 16.249], [0.379, 2.116, 22.845], [5.646, 0.427, 19.313], [2.186, 4.833, 18.696], [5.654, 2.721, 15.07], [0.712, 7.365, 24.654], [1.857, 9.114, 24.229], [9.768, 3.865, 23.131], [9.403, 7.438, 20.887], [8.401, 7.368, 24.604], [8.401, 0.366, 24.602], [6.975, 0.325, 20.806], [8.389, 9.278, 20.486], [4.519, 0.369, 23.127], [0.652, 0.409, 18.581], [5.63, 9.118, 22.839], [9.468, 0.376, 21.058], [8.352, 5.619, 22.645], [7.103, 3.927, 20.781], [1.498, 3.539, 12.366], [5.486, 4.188, 14.052], [8.967, 7.175, 17.442], [7.43, 6.364, 17.398], [4.826, 0.163, 14.555], [8.513, 0.414, 16.593], [7.406, 5.69, 15.954], [1.39, 6.338, 15.578], [9.787, 2.058, 19.1], [1.193, 1.4, 14.975], [1.801, 9.189, 18.766], [2.705, 1.72, 13.764], [2.476, 4.91, 15.883], [5.946, 7.326, 17.782], [9.828, 9.324, 18.993], [6.876, 2.1, 18.996], [5.02, 5.443, 14.865], [7.354, 9.889, 16.894], [4.788, 4.0, 17.49], [7.599, 8.516, 15.825], [4.134, 3.818, 12.978], [0.844, 2.94, 15.696], [2.138, 6.994, 13.949], [4.881, 1.255, 15.684], [9.025, 7.348, 15.314], [4.299, 3.828, 20.926], [0.894, 0.361, 16.558], [5.418, 7.404, 19.464]]}, "structure_after_r2SCAN": {"cell_angstrom": [10.5, 10.5, 30.0], "elements": "Si Si O O Si O Si O O O O O Si O O O Si O O O O Si O O Si O O O O O Si O O O O O O Si O O Si O O O Si O O O O O O Si O Si O O O Si O Si Si O Si Si Si Si Si O Si O Si O O O O Hf O Hf O O Hf O O Hf Hf Hf O Hf Hf O Hf O O O O O O O O Hf Hf O O O Hf Hf O Hf O O O O O Hf O O Hf Hf O O O Hf O O O O O Hf O O O Hf Hf O O O O Hf Hf Hf O O O O O V O V O O O Nb O Nb O O O O O O O V O O O O O V V O O V", "tags": "1110110010101001010011110011100110001110111001110010000001111010000001102221222211111211211112222121222122122211211222111121112111222122112121211111111111111111111111111111", "positions_angstrom": [[8.338, 5.363, 12.734], [0.451, 4.447, 11.607], [9.776, 7.768, 9.951], [8.092, 8.083, 7.81], [0.201, 2.776, 9.178], [7.936, 6.085, 11.359], [3.524, 4.917, 7.835], [3.116, 3.634, 6.891], [4.091, 10.191, 10.747], [4.098, 6.416, 5.344], [7.098, 4.446, 13.257], [0.769, 2.7, 5.914], [0.354, 8.785, 10.673], [2.774, 8.664, 6.313], [2.64, 6.227, 7.476], [7.695, 1.47, 9.695], [5.498, 5.743, 5.976], [0.279, 4.178, 10.014], [1.29, 6.825, 5.388], [4.812, 10.078, 5.908], [3.832, 7.787, 9.558], [4.124, 6.32, 10.215], [9.572, 4.348, 12.46], [1.585, 9.295, 9.7], [6.309, 0.128, 6.102], [5.06, 5.32, 7.482], [4.767, 8.752, 19.069], [0.939, 5.945, 11.761], [3.444, 5.008, 9.468], [6.863, 2.955, 7.545], [2.055, 2.389, 6.87], [5.114, 1.853, 9.265], [1.325, 8.321, 11.928], [10.346, 6.828, 7.729], [1.585, 2.335, 8.429], [8.13, 5.674, 8.823], [1.554, 6.858, 17.13], [7.319, 2.184, 11.108], [3.326, 2.109, 11.147], [6.619, 6.899, 5.92], [9.934, 0.991, 11.798], [10.473, 1.745, 10.426], [3.487, 6.511, 11.699], [3.594, 10.123, 8.343], [2.75, 7.057, 6.082], [7.164, 3.744, 10.583], [5.707, 5.981, 10.164], [5.899, 1.583, 11.661], [6.418, 1.572, 5.342], [9.166, 7.465, 5.488], [9.916, 9.951, 11.294], [3.431, 10.082, 6.736], [10.021, 4.987, 5.977], [7.791, 7.989, 6.202], [2.642, 0.963, 6.372], [6.151, 4.342, 5.368], [6.517, 0.387, 7.687], [2.051, 6.939, 12.336], [8.727, 6.651, 13.649], [3.23, 9.298, 9.661], [2.945, 2.784, 12.553], [9.66, 3.036, 7.898], [7.184, 5.324, 10.152], [9.029, 7.041, 8.649], [10.364, 6.546, 6.118], [6.956, 3.012, 5.912], [6.589, 1.735, 8.572], [8.534, 3.008, 5.515], [9.867, 3.431, 6.323], [8.485, 1.701, 12.104], [4.603, 1.247, 10.694], [7.341, 9.453, 5.649], [6.126, 7.088, 24.505], [8.518, 8.837, 22.497], [3.318, 0.087, 24.452], [5.841, 3.474, 19.144], [5.797, 1.838, 22.694], [9.935, 0.084, 22.983], [6.125, 0.088, 24.505], [3.268, 8.839, 22.495], [0.503, 7.289, 18.798], [1.957, 2.017, 18.501], [0.184, 1.026, 13.257], [3.101, 1.789, 20.399], [0.624, 3.474, 19.285], [7.269, 8.837, 24.082], [4.347, 7.152, 20.872], [8.424, 1.8, 20.374], [4.684, 7.088, 22.978], [10.241, 5.283, 19.075], [3.154, 3.257, 17.138], [7.547, 4.874, 18.506], [4.923, 5.511, 19.272], [5.797, 5.337, 22.693], [3.268, 1.839, 22.496], [0.876, 0.084, 24.508], [3.268, 5.341, 22.496], [10.285, 5.557, 15.39], [8.566, 3.589, 24.457], [8.578, 5.255, 20.347], [2.021, 5.335, 24.083], [6.125, 3.589, 24.506], [0.546, 8.836, 22.695], [4.509, 1.764, 18.923], [7.27, 5.337, 24.083], [2.021, 1.835, 24.083], [10.429, 8.122, 15.105], [7.27, 1.837, 24.083], [0.876, 3.586, 24.511], [3.316, 3.588, 24.451], [7.065, 7.124, 20.176], [7.434, 9.335, 18.481], [8.518, 1.839, 22.498], [3.059, 8.855, 20.314], [1.919, 6.942, 20.243], [3.318, 7.088, 24.454], [9.933, 7.085, 22.983], [4.684, 3.589, 22.979], [1.908, 0.166, 20.334], [1.898, 3.511, 20.807], [9.727, 3.554, 20.849], [3.148, 5.271, 20.37], [0.546, 5.336, 22.696], [5.908, 0.114, 16.828], [4.418, 0.073, 20.813], [3.378, 1.416, 16.143], [0.545, 1.836, 22.698], [5.804, 0.162, 19.162], [2.387, 4.541, 18.578], [5.7, 2.475, 14.898], [0.877, 7.085, 24.508], [2.022, 8.834, 24.082], [9.933, 3.585, 22.984], [9.579, 7.165, 20.726], [8.567, 7.088, 24.458], [8.567, 0.086, 24.456], [7.132, 0.046, 20.656], [8.544, 9.01, 20.334], [4.685, 0.089, 22.98], [0.812, 0.135, 18.447], [5.796, 8.838, 22.692], [9.632, 0.098, 20.913], [8.518, 5.34, 22.498], [7.276, 3.663, 20.645], [1.538, 3.531, 12.349], [5.547, 4.025, 14.009], [9.128, 6.922, 17.36], [7.588, 6.115, 17.271], [4.812, -0.073, 14.362], [8.663, 0.179, 16.457], [7.601, 5.485, 15.806], [1.557, 6.05, 15.501], [9.948, 1.781, 18.966], [1.263, 1.218, 14.905], [1.949, 8.904, 18.634], [2.759, 1.704, 13.726], [2.601, 4.568, 15.732], [6.099, 7.057, 17.641], [9.975, 9.062, 18.852], [7.038, 1.826, 18.865], [5.127, 5.217, 14.933], [7.495, 9.658, 16.743], [4.978, 3.754, 17.358], [7.759, 8.259, 15.733], [4.169, 3.8, 12.93], [0.837, 2.694, 15.687], [2.244, 6.889, 13.939], [4.952, 0.991, 15.512], [9.213, 7.109, 15.262], [4.471, 3.546, 20.782], [1.029, 0.101, 16.45], [5.582, 7.136, 19.324]]}, "run_times": ["melt and quench of 2 cells with the learned potential PET-MAD, 64 runs (172 atoms): 3,737 to 7,446 s each on 4 vCPUs (AMD EPYC, Intel Xeon).", "r²SCAN relaxation, 128 runs (172 atoms): 113 to 1,363 s each on 16 vCPUs (AMD EPYC, Intel Xeon).", "HSE06 single point, 4 runs (172 atoms): 660 to 1,230 s each on 16 vCPUs (AMD EPYC, Intel Xeon)."]}